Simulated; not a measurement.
{"formula": "SrAg2PuCl8", "space_group": "P-1", "property": "magnetic ground state among collinear orders", "method": {"name": "r²SCAN+U (U = 1 eV on Pu)", "program": "dft", "known_error": "Our tests don't give its error for the magnetic order of a compound of Np or Pu, and it can choose the wrong order, or give one to a crystal that really has none."}, "notes": ["The moments are spins alone, and a site's is that within a sphere whose radius is about 0.4 of its atom's shortest bond.", "A label such as Cl3 counts that element's sites, in the structure's order.", "The values with spin–orbit coupling rest on a further run, with no atom moved and the spins started along c. All the others leave it out. A small change in an actinide's spin doesn't show that the coupling matters little.", "The moments on plutonium are the spins alone, without the orbital moment, which opposes the spin and is usually as large or larger. The real moments on plutonium, and their order, may be quite different, or they may vanish. With five 5f electrons plutonium's real moment is about 1 μB at most, and with six it is zero, so a larger spin here doesn't mean a larger real moment."], "caution": "Some of these results are doubtful; see the notes after them.", "values": {"magnetic_order": "antiferromagnetic", "kind_of_order_is_decided_in_this_method": false, "net_moment_μB_per_formula_unit": 0.0, "site_moments_μB": {"Pu": [4.01, -4.01], "Cl3": [0.04, -0.04]}, "with_spin_orbit": {"sizes_of_spin_moments_μB": {"Pu": 3.79}}, "without_it_on_the_same_k_points": {"sizes_of_spin_moments_μB": {"Pu": 4.01}}, "list_of_orders": [{"order": "the ground state's order (spins opposed in none of the Pu–Pu pairs at 6.26 Å, all at 6.43 Å and all at 8.54 Å)", "energy_meV_per_magnetic_atom": -0.8}, {"order": "spins opposed in none of the Pu–Pu pairs at 6.26 Å, all at 6.43 Å and none at 8.54 Å", "energy_meV_per_magnetic_atom": -0.7}, {"order": "spins opposed in all of the Pu–Pu pairs at 6.26 Å, none at 6.43 Å and all at 8.54 Å", "energy_meV_per_magnetic_atom": -0.7}, {"order": "spins opposed in all of the Pu–Pu pairs at 6.26 Å, none at 6.43 Å and none at 8.54 Å", "energy_meV_per_magnetic_atom": -0.7}, {"order": "parallel spins", "energy_meV_per_magnetic_atom": 0}]}, "structure": {"cell": {"a": 6.263, "b": 6.431, "c": 8.539, "alpha": 91.74, "beta": 92.88, "gamma": 91.2}, "sites": [["Ag", "2i", 0.4664, 0.4762, 0.7651], ["Sr", "1a", 0, 0, 0], ["Pu", "1b", 0, 0, 0.5], ["Cl", "2i", 0.2177, 0.8263, 0.2771], ["Cl", "2i", 0.2344, 0.8442, 0.7317], ["Cl", "2i", 0.2644, 0.3219, 0.5128], ["Cl", "2i", 0.276, 0.3495, 0.02]], "relaxed_in": "r²SCAN+U (U = 1 eV on Pu)", "starting_structure": "a calculated one from the Alexandria database"}, "ground_state": {"method": "r²SCAN+U", "program": "dft", "energy_above_hull_meV_per_atom": 43}, "notes_on_the_results": {"notes": ["By their coarse meshes of k-points, the list's energies can be several meV off.", "The lowest orders that were compared lie within 1 meV per magnetic atom of each other, so in this method the crystal would order only below about 10 K, if at all, unless other pairs of spins couple more strongly.", "The magnetic order is undecided, since the lowest states are too close to rank with confidence. One of them has a net moment of 4.0 μB per formula unit, and the values are for another. Spins are parallel out to 6.26 Å, and opposed in all of the Pu–Pu pairs at 6.43 Å and in all at 8.54 Å. The spins form alternating (0 1 −1) layers, 5.2 Å apart. With its spins parallel, the net moment is 4.00 μB per formula unit, which counts the spin outside the spheres too.", "This is the lowest state found from eight collinear starts. The list's distances and energies, per Pu, are from rougher runs with fewer k-points, on the structure relaxed from parallel spins. With the full k-points, and relaxed only where that promised a gain, this state lies 0.6 meV per Pu below parallel spins. Relaxing this order promised next to no gain, so its structure is the one to which the parallel start relaxed. The gap depends on the order: in r²SCAN+U and on the same k-points, another state, with a net moment of 4.0 μB per formula unit, has a gap that is 0.06 eV narrower. The list leaves out further states, from −0.3 up.", "The electrons with a U may settle in several states, and this is the lowest that a search found in this cell."]}}